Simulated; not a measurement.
{"formula": "KEuGe2O6", "space_group": "C2/c", "property": "magnetic ordering temperature, exchange couplings and magnons", "method": {"name": "r²SCAN+U (U = 5.4 eV on Eu) linear response, with a classical Monte Carlo", "program": "The DFT code and UppASD 6.0.2", "known_error": "Our tests had too few crystals with such spins to give its error."}, "notes": ["These values belong to the calculated collinear order, which may well not be the real one, and another order would have others.", "The spins are turned slightly, with all the electrons free to relax, and the energy is mapped on E = −Σ J e·e over pairs of unit vectors, so a positive J favours parallel spins.", "The response is on a k-mesh of 30 points, with 612 empty bands and a smearing of 0.05 eV.", "The Curie–Weiss temperature is much rougher than an ordering temperature, and can have the wrong sign where couplings compete.", "With the same couplings, quantum spins S would have mean-field and Curie–Weiss temperatures (S + 1)/S times as large as these classical ones.", "The model leaves out the spins' dipolar energy, which matters where they order at a few kelvin.", "With a U the couplings and magnons may still be too strong. Classical spins order too low, which can hide that in the temperature.", "An element's sites are numbered as they come in the structure.", "The remaining notes are on the crystal's structure and ground state.", "r²SCAN puts Eu's filled 4f levels too high, which narrows the gap of a compound of divalent Eu or closes it, and its volume can be 5% too small. It also binds trivalent Eu too weakly, by about 0.6 eV for each Eu atom beyond its usual error, in our test against measurement.", "Beside the open 4f shell of trivalent Ce, Eu or Yb, the gap in r²SCAN usually opens at the 4f levels, and was 4 to 8 times too narrow in our tests on five oxides.", "r²SCAN can choose the wrong magnetic order, or give one to a crystal that really has none."], "caution": "Some of these results are doubtful; see the notes after them.", "values": {"curie_temperature_K": null}, "structure": {"cell": {"a": 8.672, "b": 10.925, "c": 19.268, "beta": 102.25}, "sites": [["K", "4e", 0, 0.1052, 0.25], ["K", "8f", 0.1828, 0.3951, 0.5743], ["Eu", "4e", 0, 0.6423, 0.25], ["Eu", "8f", 0.1797, 0.2082, 0.0822], ["Ge", "8f", 0.0269, 0.0887, 0.5931], ["Ge", "8f", 0.1136, 0.4194, 0.3928], ["Ge", "8f", 0.2343, 0.3669, 0.2592], ["O", "8f", -0.0031, 0.0664, 0.3976], ["O", "8f", 0.0228, 0.3745, 0.06], ["O", "8f", 0.0742, 0.1546, 0.6808], ["O", "8f", 0.104, 0.326, 0.3162], ["O", "8f", 0.1088, 0.4254, 0.8717], ["O", "8f", 0.1313, 0.1671, 0.9573], ["O", "8f", 0.1948, 0.1176, 0.5553], ["O", "8f", 0.1936, 0.4894, 0.7243], ["O", "8f", 0.2467, 0.2511, 0.7979]], "relaxed_in": "r²SCAN", "starting_structure": "a measured one from the Crystallography Open Database"}, "ground_state": {"method": "r²SCAN", "program": "dft", "energy_above_hull_meV_per_atom": 0, "magnetic_order": "ferromagnetic", "kind_of_order_is_decided_in_this_method": false}, "notes_on_the_results": {"notes": ["None of the figures below is given as a value, since its Eu has the moment of the trivalent ion, whose real orbital moment cancels its spin, so that the real crystal may lack the model's spins on Eu.", "In this calculation it is an insulator. Its spins are Eu1 6.00 and Eu2 6.00 μB, with what they induce around them.", "The chief couplings in meV, each with the first atom's number of such neighbours: Eu2–Eu2 −0.18 (1 at 3.74 Å), −0.01 (1 at 6.02 Å); Eu1–Eu2 +0.10 (2 at 3.86 Å).", "All of one atom's couplings add up to: Eu1 +0.27, Eu2 −0.07 meV. The model fades them out between 7 and 14 Å, and each sum is of the faded ones, though the chief couplings are given whole.", "Cooled in UppASD, the model ends in another collinear order, 0.12 meV per spin below this order. That gain is 84.2% of the cooled state's energy. In that state the Eu2–Eu2 pairs at 3.74 Å that are parallel in this order have a mean cosine of −1.00, and the Eu2–Eu2 pairs at 6.02 Å that are parallel in this order have a mean cosine of −1.00.", "In a classical Monte Carlo (UppASD) the cooled state orders at 0.48 K, against 1.1 K in mean field. That state isn't the collinear order that was calculated. Couplings from small turns may not hold so far from the calculated order, so they suggest only that turning some spins would lower it. The Curie–Weiss temperature is +0.18 K for these classical spins.", "In our tests this response put near neighbours' couplings up to about 4 meV too far in favour of the order that it started from. With couplings as weak as these, that can decide whether the order is stable, and raise its temperature and its magnons' energies and speeds.", "The remaining notes are on the crystal's structure and ground state.", "Its Eu has a moment of about 6 μB, which marks it as trivalent, or nearly so. The real trivalent ion has no moment in its ground state, since its orbital moment, which is left out here, cancels its spin. r²SCAN also puts its one empty majority-spin 4f level at or just above the Fermi level, which closes any real gap or makes it far too narrow.", "The magnetic order is undecided, since the lowest states are too close to rank with confidence.", "The gap depends on the order: in r²SCAN and on the same k-points, another state, with opposed spins and no net moment, has a gap that is 0.08 eV wider."]}, "run_times": {"this_property": ["r²SCAN+U single point (60 atoms, 18 k-points, spin-polarised, light settings): 25 s on 16 vCPUs (AMD EPYC).", "r²SCAN+U single point with exchange couplings (60 atoms, 30 k-points, spin-polarised): 49 min on 32 vCPUs (Intel Xeon).", "UppASD, classical Heisenberg Monte Carlo temperature scan with the model's ground state (6 spins and 226 couplings per cell, supercells of some thousands of spins): 25 s on 16 vCPUs (Intel Xeon).", "Together these used 26 vCPU-hours."]}}